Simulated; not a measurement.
{"formula": "Nb2Ir2GaSb", "space_group": "I-42d", "property": "point defect", "of": {"defect": "Ir vacancy"}, "method": {"name": "r²SCAN supercell at one k-point, searched from several starting structures in PBEsol, corrected for its size, and set against HSE06's band edges", "program": "VASP 6.6.1, with our DFT code for the band edges and the permittivity, and pydefect 0.10.1 for the correction"}, "notes": ["This method can miss carriers that trap themselves on low-spin Co in its oxides, so it may miss one on Ir here, and a shallow level may in truth be deep.", "The remaining notes are on the crystal's structure and ground state.", "In an intermetallic compound, boride, carbide or silicide of a transition metal, the gap in r²SCAN can be too wide as well as too narrow."], "caution": "Some of these results are doubtful; see the notes after them.", "values": {"host_band_gap_eV": 0.97, "stable_charges": [1, 0], "transition_levels": [{"charges": "+1/0", "above_valence_band_eV": 0.97, "below_conduction_band_eV": 0.01, "kind": "shallow donor"}], "formation_energy_with_fermi_level_at_valence_band_top_eV": {"+1": 2.04, "0": 3.0}, "formation_energy_with_fermi_level_in_mid_gap_eV": 2.52, "growth_for_these_energies": {"favours_the_defect": "most", "chemical_potentials_from_elements_at_0_K_eV": {"Ir": -1.25}, "in_equilibrium_with": ["solid Nb₃Ga₂ from the Materials Project", "solid NbSb₂ from the Materials Project"]}, "opposite_growth": {"chemical_potentials_from_elements_at_0_K_eV": {"Ir": -0.55}, "in_equilibrium_with": ["solid Ir₃Ga₅ from the Materials Project", "solid NbIr₃ from the Materials Project", "solid IrSb₂ from the Materials Project"], "adds_to_formation_energy_eV": 0.7}}, "structure": {"cell": {"a": 6.107, "c": 12.198}, "sites": [["Nb", "8c", 0, 0, 0.2445], ["Ir", "8d", 0.2458, 0.25, 0.125], ["Ga", "4a", 0, 0, 0], ["Sb", "4b", 0, 0, 0.5]], "relaxed_in": "r²SCAN", "starting_structure": "a calculated one from the Open Quantum Materials Database"}, "ground_state": {"method": "r²SCAN", "program": "our DFT code", "energy_above_hull_meV_per_atom": 0, "magnetic_order": "none"}, "notes_on_the_results": {"notes": ["Charges from +3 to −1 were calculated, in a supercell of 60 atoms whose images lie 11.4 Å apart. There, at one mean-value k-point, away from Γ, VASP relaxed ten defect structures with PBEsol, and then, with r²SCAN, the best at each charge that the defect held. A relaxation stops, often at its first step in the second functional, once it is predicted to gain under 4 meV more in the first or 8 meV in the second, and that gain is counted. One that runs out of steps may have up to 50 meV left. The size correction (after Kumagai and Oba) uses a static permittivity of 28, from our DFT code's perturbation theory with r²SCAN. That functional gives this crystal a direct gap of only 0.55 eV, so the permittivity is a rough one, from a coarse k-mesh that avoids the points of high symmetry.", "Aligned by the mean electrostatic potential, HSE06's valence-band top lies 0.26 eV below r²SCAN's, and its conduction-band bottom 0.17 eV above r²SCAN's, whose gap is 0.54 eV with the supercell's settings. These values leave out spin–orbit coupling, which narrows the ground state's gap by 0.02 eV. Unless it is said below, a deep level stays put while those edges move, so its depth changes by that edge's shift.", "The level (+1/0) is shallow: no deeper state of its electron was found by a search that began in PBEsol, and a hydrogen-like model with a calculated band mass of 0.29 free-electron masses binds it by under 0.01 eV.", "At a charge of +1, its 4 nearest Nb (at first 2.59 to 2.70 Å away) move about 0.1 Å inwards, its 2 nearest Ga (at first 2.63 Å away) move about 0.05 Å inwards, and its 2 nearest Sb (at first 2.66 Å away) move about 0.15 Å inwards."], "on_the_method": {"known_error": "This sort of defect wasn't checked systematically, but donors' levels deeper than 0.1 eV were 0.4 eV from measured ones on average, and anion vacancies' 0.6 eV; formation energies were 0.5 eV off for Schottky and Frenkel pairs, nearly all in halides, and a like calculation of neutral oxygen vacancies was 0.8 eV off."}}, "run_times": {"this_property": ["Our DFT code, r²SCAN single point (12 atoms, 36 k-points): 15 s on 4 vCPUs (Intel Xeon).", "Our DFT code, HSE06 single point with band energies (12 atoms, 75 k-points, bands at 4 k-points): 89 s on 16 vCPUs (AMD EPYC).", "Our DFT code, r²SCAN single point with band energies (12 atoms, 75 k-points, bands at 4 k-points): 15 s on 4 vCPUs (Intel Xeon).", "Our DFT code, r²SCAN DFPT permittivity and Born charges with their ground state (12 atoms, 32 k-points): 17 min on 4 vCPUs (Intel Xeon).", "Our DFT code, r²SCAN DFPT Γ-point phonons with their ground state (12 atoms, 32 k-points): 15 min on 16 vCPUs (Intel Xeon).", "pydefect, finite-size charge corrections, 9 runs: 2 to 3 s each on 4 vCPUs, summing to 22 s.", "Its runs, timed or not, include those on the perfect crystal, and any on an element, but not those behind its hull of competing phases."]}}